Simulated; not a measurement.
{"formula": "CaSc4Rh5", "space_group": "P4/mmm", "property": "surface energy and work function", "of": {"face": "(1 0 0)", "terminations": ["CaSc4, with 5 Rh at 1.61 Å beneath it as cut", "5 Rh, with CaSc4 at 1.61 Å beneath it as cut"]}, "method": {"name": "r²SCAN on a slab", "program": "dft", "known_error": "In our r²SCAN tests, work functions were 0.2 eV too low on average and up to 0.7 (37 faces of 16 crystals), and five elements' mean surface energies within 21% of measurement; compounds' are untested."}, "notes": ["The surface stress is rough: in our test on one face of a metal, it went from 0.8 to 1.9 N/m with the mesh and the thickness.", "The slab's two sides differ, so its energy and stress are their means, and any pair of numbers is in the order of the terminations.", "The slab is bare and stoichiometric. A learned potential (PET-OMat) chose its cut and starting positions, from which r²SCAN relaxed it, with its middle held. A reconstruction may have been missed, and no other thickness was tried."], "structure": {"cell": {"a": 3.229, "c": 16.44}, "sites": [["Ca", "1a", 0, 0, 0], ["Sc", "2g", 0, 0, 0.2059], ["Sc", "2g", 0, 0, 0.4021], ["Rh", "1d", 0.5, 0.5, 0.5], ["Rh", "2h", 0.5, 0.5, 0.1189], ["Rh", "2h", 0.5, 0.5, 0.3074]], "relaxed_in": "r²SCAN", "starting_structure": "a calculated one from the Open Quantum Materials Database", "slab": {"atoms": 40, "thickness_A": 12.9, "surface_cell": {"a": 3.23, "b": 16.44, "gamma": 90.0}}}, "values": {"mean_surface_energy_J_per_m2": 2.16, "work_function_eV": [3.21, 4.08], "mean_tensile_surface_stress_averaged_over_directions_N_per_m": 0.3, "outer_atoms_move_out_from_slab_middle_A": [{"Ca": 0.17, "Sc": -0.09}, {"Rh": -0.24}]}, "ground_state": {"method": "r²SCAN", "program": "dft", "energy_above_hull_meV_per_atom": 0, "magnetic_order": "none"}, "notes_on_the_results": {"notes": ["The cut breaks 30.1 Sc–Rh (2.69 to 2.83 Å), 9.4 Rh–Rh (3.23 Å), 7.5 Ca–Rh (3.01 Å), 7.5 Sc–Sc (3.23 Å) and 1.9 Ca–Ca (3.23 Å) bonds per nm², for the two new faces together."]}, "run_times": {"this_property": ["The learned potential PET-OMat, first guess at the structure, which DFT may not use (10 atoms): 8 s on 4 vCPUs (Intel Xeon).", "The learned potential PET-OMat, screening and relaxations of candidate slabs, 3 runs (at most 112 atoms): from 21 s (1 face) to 2.5 min (15 faces) on 16 vCPUs (AMD EPYC), summing to 3.5 min.", "r²SCAN relaxation in a fixed cell, 4 runs (cell with vacuum): from 15 s (20 atoms, 64 k-points, 4 steps) to 6.5 min (80 atoms, 18 k-points, 4 steps) on 16 vCPUs (Intel Xeon), summing to 9.8 min.", "r²SCAN single point, 8 runs: from 11 s (20 atoms, 576 k-points) to 7.4 min (80 atoms, 36 k-points, cell with vacuum) on 16 vCPUs, summing to 14 min.", "Together these used 7.3 vCPU-hours.", "These runs were for 4 cuts of its faces together."]}}